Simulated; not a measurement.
{"formula": "Ba3Pd7In2", "space_group": "R-3m", "property": "orbital make-up of the electronic states", "method": {"name": "r²SCAN, with Löwdin's projections of the states", "program": "our DFT code", "known_error": "In our tests on 61 crystals, our DFT code and VASP agreed within 0.05 eV on a centre and 1 point on a share nine times in ten, but another choice of orbitals often changes a share by 10 to 60% of itself, and typically moves a centre by 0.1 eV, or by 0.3 for an early metal's d and 0.7 for a metal's p."}, "notes": ["Our DFT code projects the states on free atoms' orbitals, made orthogonal by Löwdin's method, and our own script averages over energy, so counts and shares are approximate.", "A shell's centre is the mean energy of the middle 80% of its filled states, over all its element's atoms, and its marks are the means around their 10% and 90% points. Its count includes its share of the bonds, so a formally empty shell has one too.", "Energies are from the Fermi level, and states are counted down to −12 eV, or −17 for Ba 5p, In 5s and In 5p. A shell may have gaps between its marks, so its centre is a mean and needn't be a level. Weight in a distant band can pull a mark far out, and the centre too.", "Densities of states are of both spins, and are converged to about 5%, except beside narrow peaks and in dips. Those at the Fermi level are averaged over about 0.1 eV, so beside a steep edge they take in its tail.", "The rest of the states lies in shells that aren't named, such as most elements' outer s, or in no orbital, as between the atoms. Most metals' empty p shells aren't projected on, so their neighbours' counts and shares take in part of that weight.", "The empty d shell of Ba is projected on for the shares, and not for the counts.", "The d shell of Ba is wide enough to take in part of the neighbours' states, so its weight at the Fermi level can be too high.", "These states are calculated without spin–orbit coupling, which would split Ba 5p and In 5p."], "structure": {"cell": {"a": 5.858, "c": 26.549}, "sites": [["Ba", "3a", 0, 0, 0], ["Ba", "6c", 0, 0, 0.1399], ["Pd", "3b", 0, 0, 0.5], ["Pd", "18h", 0.1633, 0.8367, 0.414], ["In", "6c", 0, 0, 0.3313]], "relaxed_in": "r²SCAN", "starting_structure": "a calculated one from the Alexandria database"}, "values": {"filled_shells": {"Ba 5p": {"electrons_per_atom": 5.9, "centre_eV": -13.86, "lower_mark_eV": -14.4, "upper_mark_eV": -12.9}, "Pd 4d": {"electrons_per_atom": 9.5, "centre_eV": -2.74, "lower_mark_eV": -4.0, "upper_mark_eV": -1.6}, "In 5s": {"electrons_per_atom": 1.3, "centre_eV": -5.98, "lower_mark_eV": -7.8, "upper_mark_eV": -1.3}, "In 5p": {"electrons_per_atom": 2.2, "centre_eV": -3.12, "lower_mark_eV": -7.1, "upper_mark_eV": -0.3}}, "states_at_the_fermi_level_per_eV_per_atom": 0.39, "mean_states_per_eV_per_atom_in_ranges_from_the_fermi_level": {"−1.5 to 0 eV": 0.45, "−0.3 to 0 eV": 0.45, "0 to 0.3 eV": 0.4, "0 to 1.5 eV": 0.45}, "shares_at_the_fermi_level_percent": {"Pd 4d": 32, "In 5p": 23, "Ba 5d": 21, "In 5s": 4, "the rest": 20}, "states_at_the_fermi_level_per_eV_per_atom_of_its_element": {"Ba 5d": 0.33, "Pd 4d": 0.21, "In 5s": 0.083, "In 5p": 0.53}}, "ground_state": {"method": "r²SCAN", "program": "our DFT code", "energy_above_hull_meV_per_atom": 46, "magnetic_order": "none"}, "notes_on_the_results": {"notes": ["Within 1.5 eV of the Fermi level the density of states, per eV and atom and averaged over about 0.1 eV, is highest (0.83) at the lower end of that range. Within 1.5 eV of the Fermi level it is lowest (0.29) at −0.90 eV."]}, "run_times": {"this_property": ["Our DFT code, r²SCAN single point with density of states, 2 runs (12 atoms, 7×7×7 k-mesh, 13×13×13 k-mesh for the density of states): 35 to 36 s each on 16 vCPUs (AMD EPYC).", "Of these, the runs added for the analysis of the shells (methods run: r²SCAN) used 9.3 vCPU-minutes.", "Of these, the runs added for the analysis of the Fermi level (methods run: r²SCAN) used 9.6 vCPU-minutes.", "A calculation may also rest on runs that weren't added for it."]}}